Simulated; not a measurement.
{"formula": "NaInSnS4", "space_group": "I-4", "property": "spin–orbit splittings at the band edges", "method": {"name": "r²SCAN with spin–orbit coupling", "program": "dft", "known_error": "In our tests on 11 semiconductors with no atom heavier than tellurium, r²SCAN's split-off energies were typically 5% under the measured ones (in Carrier and Wei, arXiv:cond-mat/0403409), while its gaps are usually too narrow, and its spin splittings have had only one test against measurement (Sakano et al., arXiv:1205.3005)."}, "notes": ["The bands, and so the gap, were made self-consistent with spin–orbit coupling, with no atom moved.", "The remaining notes are on the crystal's structure and ground state.", "The gap in r²SCAN+rVV10 is typically 20 to 30% too narrow, by our tests."], "caution": "The crystal's structure or ground state is in some doubt; see the notes after the results.", "structure": {"cell": {"a": 6.399, "c": 8.996}, "sites": [["Na", "2a", 0, 0, 0], ["In", "2c", 0, 0.5, 0.25], ["Sn", "2b", 0, 0, 0.5], ["S", "8g", 0.2242, 0.2227, 0.3563]], "relaxed_in": "r²SCAN+rVV10", "starting_structure": "a calculated one from the Alexandria database"}, "values": {"r²SCAN_gap_without_the_coupling_eV": 2.62, "r²SCAN_gap_with_the_coupling_eV": 2.61, "valence_top_at": "Γ", "conduction_bottom_at": "Γ", "valence_spin_splitting_meV": 4, "valence_spin_splitting_coefficient_α_eV_Å": 0.08, "conduction_spin_splitting_meV": 0, "conduction_spin_splitting_coefficient_α_eV_Å": "under 0.05"}, "measured": ["Measured on NaInSnS4 (hexagonal): band gap 2.4 eV."], "ground_state": {"method": "r²SCAN+rVV10", "program": "dft", "energy_above_hull_meV_per_atom": 81, "magnetic_order": "none"}, "notes_on_the_results": {"notes": ["Without the coupling, the valence edge at Γ has three levels within 256 meV. With it, the second pair of levels there lies 229 meV lower than the first, and the third 294 meV lower. The closest fit to one threefold level has a split-off energy of 86 meV. That doesn't count as a value, since unrelated levels can fit an energy so far under their spread by chance.", "Without the coupling, the conduction edge isn't a threefold level that lies clear of the other bands, so it gets no split-off energy.", "Spins at the valence edge: the band's two branches lie 4.5 meV apart. The edge lies 0.029 Å⁻¹ from Γ, where time reversal makes them meet, and under 1 meV higher than the band there. Near Γ they part by 2αk, with a linear coefficient α of 0.08 eV Å across [0 0 1] and next to nothing along it. The spins turn the opposite way to k as k goes round the point, in Dresselhaus's pattern. Their component along any one axis makes up at most 50% of their squared length, with each direction of k weighted by its splitting squared. Rashba's pattern makes up 0% of the spins' squared length, with the same weights.", "Spins at the conduction edge: the band's two branches lie within 1 meV of each other. Near Γ they have no splitting that is linear in k, or one with a coefficient under 0.05 eV Å. The fit gives about 0.005, which is too small to be resolved here.", "The remaining notes are on the crystal's structure and ground state.", "The crystal lies 81 meV per atom above another structure of this formula, one from our own calculations in space group P2/m."]}, "run_times": {"this_property": ["r²SCAN single point, 2 runs (7 atoms): 8 s (4×4×4 k-mesh) and 12 s (192 k-points) on 4 vCPUs (Intel Xeon).", "r²SCAN single point with band energies, 2 runs (7 atoms, 4×4×4 k-mesh): 6 s (bands at 3 k-points) and 17 s (bands at 75 k-points) on 4 vCPUs (Intel Xeon).", "r²SCAN+SOC single point with band energies (7 atoms, 4×4×4 k-mesh, with a search for the band edges over many further k-points): 15 s on 16 vCPUs (Intel Xeon).", "Together these used 6.9 vCPU-minutes."]}}